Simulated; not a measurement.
{"formula": "SrSn", "space_group": "Cmcm", "property": "Bader charges", "method": {"name": "r²SCAN, with Bader's analysis of the density", "program": "our DFT code", "known_error": "In our tests on over 100 crystals, our DFT code's and VASP's mean charges of an element differed by 0.01 e in the median, and by about 0.3 e at most, in perchlorates, where our DFT code's match a calculation with all the electrons."}, "notes": ["A Bader charge is not an oxidation state: in a salt it's usually smaller, and in an alloy it also counts how the atoms share the space.", "Our own script averages the atoms' charges, and gives any maximum of the density on a bond between two like atoms of a non-metal or metalloid to those atoms.", "Electrons between the atoms, as in an electride, count as an atom's unless the density has a maximum there.", "The values leave out spin–orbit coupling.", "The remaining notes are on the crystal's structure and ground state.", "A crystal with this formula and space group has been made, but this one began from another, predicted structure, and needn't have the same arrangement of atoms."], "structure": {"cell": {"a": 5.091, "b": 14.954, "c": 7.335}, "sites": [["Sr", "4c", 0, 0.0417, 0.25], ["Sr", "4c", 0, 0.7765, 0.25], ["Sn", "8f", 0, 0.4018, 0.0497]], "relaxed_in": "r²SCAN", "starting_structure": "a calculated one from the Alexandria database"}, "values": {"mean_charges_e": {"Sr": 1.33, "Sn": -1.33}, "mean_basin_volumes_Å3": {"Sr": 22.8, "Sn": 47.0}}, "ground_state": {"method": "r²SCAN", "program": "our DFT code", "energy_above_hull_meV_per_atom": 14, "magnetic_order": "none"}, "notes_on_the_results": {"notes": ["The remaining notes are on the crystal's structure and ground state.", "The crystal lies 14 meV per atom above another structure of this formula, a measured one (COD 1541229) in space group Cmcm too but with its atoms arranged differently."]}, "run_times": {"this_property": ["Our DFT code, r²SCAN single point with Bader charges (8 atoms, 320 k-points): 39 s on 4 vCPUs (Intel Xeon)."]}}